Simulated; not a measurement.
{"formula": "Ba2RuRhGa6", "space_group": "Immm", "property": "optical response and colour of a metal", "method": {"name": "r²SCAN", "program": "dft", "known_error": "In our tests on 21 metals, its reflectance near 633 nm missed the measured one by 4 percentage points in the median, but by 19 to 28 in copper, TiN and AuAl₂, and in an earlier test by 38 in VN."}, "notes": ["The spectrum is that of independent particles, without local fields or spin–orbit coupling. The free electrons' damping isn't calculated, but taken as 0.1 eV. The transitions between bands are smeared by 0.1 eV, and their lifetimes, which would smooth peaks and dips, are left out.", "A reflectance is a flat surface's at normal incidence, and the colour is that of its mirror reflection in daylight. They and ε are means over polarisations. The film is free-standing and has that mean ε, and the sunlight is AM1.5G. The sphere is far smaller than the wavelength, and a value for a range is a mean over photon energy. The dip is the lowest clear local minimum from 390 to 750 nm, and its place is only rough.", "The lowest plasmon is taken as the first energy at which ε₁ rises through zero with an ε₂ under 2, or under 5 if that zero is sharp. The strongest peak of energy loss can lie far higher. Over 8 eV ε₁ often grazes zero, so the plasmon can be many eV wide, and another zero could have counted. Its energy hasn't been tested against measurement."], "structure": {"cell": {"a": 6.834, "b": 6.838, "c": 9.604}, "sites": [["Ba", "4i", 0, 0, 0.2836], ["Ru", "2b", 0, 0.5, 0.5], ["Rh", "2d", 0.5, 0, 0.5], ["Ga", "4j", 0.5, 0, 0.2498], ["Ga", "8n", 0.2146, 0.214, 0]], "relaxed_in": "r²SCAN", "starting_structure": "a calculated one from the Alexandria database"}, "values": {"unscreened_plasma_energy_of_free_electrons_eV": 1.86, "least_unscreened_plasma_energy_over_polarisations_eV": 1.74, "polarisation_of_plasmon_and_onset": "along c", "lowest_plasmon_eV": 12.47, "interband_onset_eV": null, "reflectance_percent": {"450 nm": 50, "550 nm": 48, "633 nm": 50, "650 nm": 51}, "permittivity_at_633_nm": {"ε1": 7.3, "ε2": 21}, "dip_in_reflectance": {"wavelength_nm": 510, "reflectance_percent": 45}, "interband_ε2": {"0.5 eV": 11, "0.75 eV": 18, "1 eV": 19, "1.25 eV": 22, "1.5 eV": 19, "2 eV": 20, "3 eV": 17, "5 eV": 6.0}, "colour_CIELAB": {"L*": 75, "a*": 3, "b*": -1, "C*": 4}, "sunlight_absorbed_by_an_opaque_piece_percent": 51, "daylight_through_a_10_nm_film_percent": 24, "width_of_hyperbolic_range_eV": 0.0, "absorption_of_a_small_sphere_in_water_um2_per_um3": {"400 to 700 nm": 12, "700 to 1350 nm": 3.8}, "mean_interband_ε2_from_800_to_2500_nm": 19}, "ground_state": {"method": "r²SCAN", "program": "dft", "energy_above_hull_meV_per_atom": 35, "magnetic_order": "none"}, "notes_on_the_results": {"notes": ["The free electrons' plasma energy is 1.86 eV (1.7 along a, 1.8 along b and 2.0 along c). The plasmon is given for light polarised along c, where the crystal conducts best. That polarisation's ε₁ first rises through zero at 0.34 eV, but with an ε₂ of 12 that is too damped to count as a plasmon. The lowest zero that is sharp, or has little loss, is the plasmon at 12.47 eV.", "Up to 8 eV, the mean ε₂ of the transitions between bands has local peaks of 23 at 1.8 eV and 5.0 at 6.4 eV. For light polarised along c, the ε₂ of the transitions between bands is already over 1 at 0.3 eV, the lowest energy that is looked at, so no onset is given. A clear window, in which it stays under 1 just above the plasmon, is looked for only where the plasmon lies under 5 eV.", "At 633 nm, depending on the polarisation, it reflects 51% along a, 53% along b and 47% along c, a contrast of 6 points.", "The absorption of a small sphere of it in water has no strong, clear peak between 0.5 and 5 eV, but rises to 88 μm² per μm³ by 5 eV. The sphere's plasmon needs ε₁ near −3.5 and a small ε₂.", "From 2.76 eV to 3.81 eV, ε₁ is negative for one polarisation and positive for another. But to count as hyperbolic it has to be larger in size than ε₂ in both, and no such range is 0.05 eV wide. Within that stretch it comes nearest at 3.52 eV, where ε is −2.0 + 13i along a, 0.05 + 14i along b and 2.0 + 13i along c."]}, "run_times": {"this_property": ["r²SCAN single point with independent-particle optics (10 atoms, 300 k-points, 150-point k-mesh for the optics, 150 bands, k·p interpolation between the k-points): 2.1 min on 4 vCPUs (AMD EPYC)."]}}